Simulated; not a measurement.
{"formula": "In3GaSb4", "space_group": "P-43m", "property": "vacancy", "of": {"defect": "In vacancy", "charge": 0}, "method": {"name": "r²SCAN+rVV10 supercell, relaxed in a fixed cell", "program": "dft", "known_error": "In 25 pure metals the vacancy's energy was 0.3 eV from the measured one on average and up to 1.1 eV off, and five vacancies other than O's in compounds with a gap were 0.2 to 1.1 eV too low; no alloy or metallic compound was checked, and of magnetic compounds only two oxides, whose O vacancies were 0.3 and 0.9 eV too high."}, "notes": ["It is in a supercell of 64 atoms that repeats every 12.8 Å.", "In the compound the chemical potential of In is at most its element's, and wherever it is lower, the vacancy costs less by as much.", "The search can miss a lower form, in which a neighbouring anion moves into the empty site. Our studies of charges, which also began from that form, put 8 of 47 such vacancies 0.3 to 1.2 eV lower when neutral.", "This functional tends to spread holes that may really be localised, with a distortion and a deep level, and no starting structure was made to localise a single one.", "Only the neutral defect was calculated, though in a crystal with a gap a charged one may cost less.", "The values leave out spin–orbit coupling.", "The remaining notes are on the crystal's structure and ground state.", "With spin–orbit coupling a gap in r²SCAN+rVV10 is usually too narrow, so it needn't be nearer the real one than the gap without."], "caution": "Some of these results are doubtful; see the notes after them.", "structure": {"cell": {"a": 6.418}, "sites": [["In", "3c", 0, 0.5, 0.5], ["Ga", "1a", 0, 0, 0], ["Sb", "4e", 0.2409, 0.2409, 0.2409]], "relaxed_in": "r²SCAN+rVV10", "starting_structure": "an ordered model of a disordered alloy, made by putting other elements into a structure from the Materials Project or the Crystallography Open Database and relaxing it with the learned potential PET-OMat"}, "values": {"formation_energy_with_its_atom_put_in_its_element_eV": 2.29, "the_same_with_no_atom_moved_eV": 3.08, "element_as": "fcc In (space group Fm-3m)", "change_of_net_moment_muB": null}, "ground_state": {"method": "r²SCAN+rVV10", "program": "dft", "energy_above_hull_meV_per_atom": 12, "magnetic_order": "none"}, "notes_on_the_results": {"notes": ["The energy with no atom moved is rough, since it adds the gain by relaxing as found on the relaxation's coarser k-points.", "Relaxing moves the nearest atoms: 4 Sb by 0.42 Å inwards.", "It has no moment in this cell, where both spins share an odd number of electrons equally, though a lone vacancy would have at least one unpaired. The crystal's gap in r²SCAN+rVV10 is 0.11 eV, and the vacancy leaves 3.0 holes in the valence band or near it. Electrons or holes crowd the band of so small a cell, and an estimate of that, 0.23 eV, has been taken off the energy. Even so, the vacancy's energy can lie 0.5 eV from a lone one's.", "The final run's finer k-points raised the vacancy's energy by 0.15 eV, which is included. A learned potential (PET-OMat) gave DFT its first guess, and found no other low minimum by pushing the atoms around this vacancy. From the undistorted crystal, DFT reached the same energy. Two further starting structures for DFT had a new bond between two of the vacancy's anions. Those gave no clearly lower form.", "The remaining notes are on the crystal's structure and ground state.", "Another structure of this formula, one from Alexandria in space group I-42m, lies 7 meV per atom below the crystal.", "In r²SCAN+rVV10, a gap as narrow as this crystal's is often half the real one, or less."]}, "run_times": {"this_property": ["The learned potential PET-OMat, relaxations of a supercell with a vacancy (63 atoms, 1 defect position): 41 s on 16 vCPUs (AMD EPYC).", "r²SCAN+rVV10 relaxation in a fixed cell, 5 runs (4 k-points): from 30 s (64 atoms, 4 steps) to 63 s (63 atoms, 7 steps) on 16 vCPUs (AMD EPYC), summing to 4.2 min.", "r²SCAN+rVV10 single point, 10 runs (63 atoms): from 29 s (4 k-points) to 94 s (4 k-points, spin-polarised) on 16 vCPUs (AMD EPYC), summing to 11 min.", "r²SCAN+rVV10 single point, 2 runs (8 atoms): 6 s (32 k-points) and 12 s (6×6×6 k-mesh) on 4 vCPUs (AMD EPYC).", "Together these used 4.3 vCPU-hours.", "Its runs, timed or not, include those on the perfect crystal, but not any shared ones behind its element's energy."]}}